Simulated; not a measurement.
{"title": "F₂ breaking the Si–Si back bond of (*Si)₂SiF₂, on Si(111), with one F on each top Si atom (after 1 F₂)", "sort": "cleavage of a back bond", "process": "chemical etching, by neutral molecules or atoms in a vacuum, with no ions, light or solvent", "equation": "(*Si)₂SiF₂ + F₂(g) → (*Si)SiF₃ + *SiF", "notation": "A star marks an atom that is bound to the rest of the solid, a dot a dangling bond, and (g) one molecule or atom in the gas.", "surface": "Si(111), with one F on each top Si atom. The surface had already been through (*Si)₃SiF + F₂(g) → (*Si)₂SiF₂ + *SiF. Each earlier step gave the lowest such product that a search found, whatever its barrier.", "molecules": ["F₂, fluorine"], "series": [{"series": "A molecule breaks one of a surface atom's bonds (the proton's relay: none; the surface: Si(111), with one F on each top Si atom; the site: 1; the bond: to *Si (a back bond); the atom's end groups: F₂; the atom's bonds to the solid: 2; the earlier steps: 1 × F₂)", "what_changes": "the etchant", "here": "F₂"}, {"series": "A molecule breaks one of a surface atom's bonds (the etchant: F₂; the proton's relay: none; the atom's end groups: F₂; the atom's bonds to the solid: 2; the earlier steps: 1 × F₂; the kind of bond: one to the solid)", "what_changes": "the surface and its site, and where an atom has unlike bonds the one that breaks", "here": "Si(111), with one F on each top Si atom; site 1; (*Si)₂SiF₂; bond to *Si (a back bond)"}, {"series": "A molecule breaks one of a surface atom's bonds (the etchant: F₂; the proton's relay: none; the surface: Si(111), with one F on each top Si atom; the site: 1; the atom's end groups at first: F; the kind of bond: one to the solid; the earlier steps' gas: F₂)", "what_changes": "the number of earlier steps on that atom", "here": "1, (*Si)₂SiF₂, bond to *Si (a back bond)"}, {"series": "A molecule breaks one of a surface atom's bonds (the etchant: X₂; the proton's relay: none; the surface: Si(111), with one X on each top Si atom; the site: 1; the bond: to *Si (a back bond); the atom's end groups: X₂; the atom's bonds to the solid: 2; the earlier steps: 1 × X₂)", "what_changes": "the halogen X", "here": "F"}], "method": {"slab": "The slab was cut from the bulk crystal, with 3 bilayers and an H-capped back. The lowest bilayer and its H are held. For this record DFT relaxed all but the 27 held atoms of the slab's 74 (Si₅₄H₉F₁₁), in a periodic cell of 11.53 by 11.53 Å at 120° (1.15 nm²) that is 22.5 Å high.", "dft": "Plane-wave PAW DFT, with a cutoff of 570 eV (around which the plane waves fade out), a 2×2 mesh of k-points shifted from Γ by 0.5 and 0.5 of a step, Gaussian smearing of 0.01 eV and a dipole correction. Each gas is one molecule in a box, at the same cutoff. Structures were converged on r²SCAN+rVV10's own forces, to 0.03 eV/Å unless a doubt says otherwise, by our optimiser, in which a learned potential only chooses the next point. Each energy is then a single point with a search for lower electronic states, magnetic ones included. The values in HSE06-D3(BJ), rev-vdW-DF2, RPBE and ωB97M-V are such single points on r²SCAN+rVV10's structures, and not those methods' own minima or saddles. RPBE has no dispersion term, so can put a state that dispersion binds, as it does a large adsorbed molecule, far too high.", "search": "Paths were searched with the potential PET-MAD (PET-MAD-S 1.6, learned from r²SCAN without spin), with D3(BJ) added. From 2 choices of reacting atoms it relaxed 80 poses with the bonds half made, tried to climb from 6 of them to saddles, and drove the bonds from 26 other starts, and found 0 paths. A path, or another reaction altogether, may exist. Beside those counts, a second search from 24 new starts, with another learned potential, offered DFT no further path. Paths that begin after some other reaction were refused. That was so for 19 of the first search's tries, so another reaction may come first. Products with no other broken bond were also sought from every side of the bond. In a further try DFT led the etchant to the bond along 2 open lines, which PET-MAD had helped to choose. On a line, one of the etchant's atoms was held near points 0.2 Å apart while the rest relaxed roughly, and was then let go. Saddles were sought freely from the humps of any line that ended as asked. Of 2 starts, none gave the step's new bonds with no other change, and 2 took the etchant to another atom or bond.", "zero_point_terms": "They are harmonic, from the vibrations of 11 atoms at and around the reacting bonds, with all the others held.", "warnings": "The optimiser's points go through the program's interface for dynamics, which can warn of a trajectory's energy whenever the search jumps to an unrelated structure. A real change of electronic state at a given structure shows against its single point, and is then listed as a doubt."}, "known_errors": ["Where 17 saddles from the same search were set against experiments, mostly for small molecules on silicon and metals, r²SCAN+rVV10's energy from the gas was off by 0.38 eV on average (70% of their mean size), and too low in 16. Against seven measured activation energies of eliminations from silanes, halodisilanes and germanes in the gas, r²SCAN+rVV10 with zero-point terms was off by 0.18 eV on average (8%), and missed our mark on the changes between like reactions (0.28 eV off, or about 100% of their mean size). On those molecules ωB97M-V (7%) and CCSD(T) (5%) met our marks. The highest step of one atom's removal didn't predict the measured activation energies of eight whole etches of Si and SiO₂, and missed our mark. Three of those, all by halogens or their atoms, had a stage for which no path to a stable product was found, and the other five were off by 0.8 eV on average (about 80%).", "In a random 44 steps with a whole barrier, a harder search from another seed moved that by a mean 0.04 eV (3%), and lowered no highest saddle by over 0.05 eV, but in two it found only a barrier 0.3 or 0.5 eV (5 or 48%) higher. Of eight with a partial or stray path, it lowered one by 1.05 eV (75% of those barriers' mean). Of 11 with no barrier, it gave a saddle in one. ", "Energies are electronic ones, extrapolated to no smearing, with no zero-point, thermal or entropy terms and no spin–orbit coupling. They hold for this slab and coverage, and the slab's size wasn't varied for this case.", "A surface that earlier steps prepared may not be in its lowest form. "], "doubts": ["In this step both of the molecule's halves form new bonds. A step in which one atom is taken and the rest escapes as a radical wasn't searched, and may be easier.", "The full, ordered layer is an idealised ending.", "In the surface before the step F74 lies 1.7 Å under Si46, where it may not get directly from the gas.", "Some of these results are doubtful; see the notes after them."], "reacting_bonds": {"mechanism_searched": "The reacting Si atom gains F, and the Si atom from which it parts gains F.", "where_the_product's_search_began": "directly", "bonds_to_form": ["Si46–F75", "Si45–F76"], "bonds_to_break": ["F75–F76", "Si46–Si45"]}, "outcome": "No path for this step was found, so the barrier is unknown. The search ended thus: “The search with the potential found no path.” The product is the lowest that a separate search with the potential found, relaxed by DFT. That was the first search's, and a lower one was then found. The record of the etchant's first reaction there has a path on which this bond parts.", "values": [{"quantity": "barrier", "definition": "No path was found.", "eV": null}, {"quantity": "reaction energy, with further reactions", "definition": "The energy of the surface after the step less that of the reactants apart. It's negative where the step releases energy. It isn't that of the equation as written, since other bonds have changed too (in the surface after the step, Si30–Si45 parted).", "eV": {"r²SCAN+rVV10": -6.37, "HSE06-D3(BJ)": -6.01, "rev-vdW-DF2": -6.02, "RPBE": -5.4, "ωB97M-V": -6.48}, "agreement": "The slab's 4 methods with dispersion agree on the sign, and span 0.47 eV, or 7% of r²SCAN+rVV10's value. RPBE, without dispersion, has the same sign as r²SCAN+rVV10.", "zero_point_term_to_add_eV": {"r²SCAN+rVV10": 0.06}}, {"quantity": "reaction energy to the lowest product found", "definition": "The same equation's energy, to the lowest product of a separate search over sites and conformers, which a learned potential proposed and DFT relaxed. No path to that product was calculated. This case's series take this value. Its route or site: directly. In it Si37 is bonded to F76, Si31, Si49 and Si50; Si46 is bonded to F73, F75, F64 and Si45; F75 is bonded to Si46; F76 is bonded to Si37. In the lowest product F76 lies 2.4 Å under Si46, where it may not get directly from the gas.", "eV": {"r²SCAN+rVV10": -7.6, "HSE06-D3(BJ)": -7.23, "rev-vdW-DF2": -7.11, "RPBE": -6.45, "ωB97M-V": -7.64}, "agreement": "The slab's 4 methods with dispersion agree on the sign, and span 0.53 eV, or 7% of r²SCAN+rVV10's value. RPBE, without dispersion, has the same sign as r²SCAN+rVV10."}], "states": {"about": "All of these are r²SCAN+rVV10's, unless a key names another method. An atom's number is its place in the cell, and a bonded neighbour is any atom within about 1.3 times the sum of the covalent radii, which at a saddle can be a mere contact. Energies count from the surface before the step, with any arriving gas far away. Bader's charges are left out where their basins were doubtful, and on a slab with covalent bonds between like atoms, where their signs can mislead. Löwdin's are on another scale, and are too positive by the electrons that their orbitals miss, as their mean shows. A slab's gap and edges are those of the whole thin slab at its k-points, surface states and underside included, so they aren't the material's own. Those points omit Γ, so they can overstate even the slab's gap, and serve only to compare states. Where a molecule has no bound empty level, its LUMO is a state of its box. The dipole is the whole cell's, and is positive where its positive end is on top.", "in_order": [{"state": "the surface before the step", "is": "a minimum", "lengths_Å": {"Si46–Si45": 2.36}, "bonded_neighbours_Å": {"Si45": "Si48 2.33, Si54 2.34, Si46 2.36, Si30 2.40", "Si46": "F64 1.60, F73 1.60, F74 2.25, Si37 2.36, Si45 2.36"}, "loewdin_charges_e": {"Si45": -0.13, "Si46": 1.27, "mean of all atoms": 0.05}, "gap_eV": {"r²SCAN+rVV10": 1.25, "HSE06-D3(BJ)": 1.7}, "band_edges_from_the_vacuum_eV": {"r²SCAN+rVV10": {"highest_filled": -6.83, "lowest_empty": -5.57}, "HSE06-D3(BJ)": {"highest_filled": -7.22, "lowest_empty": -5.52}}, "dipole_e_Å": -1.23}, {"state": "the arriving gas", "is": "a molecule of F₂", "lengths_Å": {"F75–F76": 1.4}, "bonded_neighbours_Å": {"F75": "F76 1.40", "F76": "F75 1.40"}, "loewdin_charges_e": {"F75": 0.02, "F76": 0.02, "mean of all atoms": 0.02}, "homo_lumo_gap_eV": {"r²SCAN+rVV10": 4.73, "HSE06-D3(BJ)": 7.19}}, {"state": "the surface after the step", "is": "a minimum", "energy_eV": -6.37, "lengths_Å": {"Si46–F75": 1.72, "Si45–F76": 1.59, "F75–F76": 2.46, "Si46–Si45": 3.39}, "bonded_neighbours_Å": {"Si45": "F76 1.59, F75 1.80, Si54 2.34, Si48 2.34", "Si46": "F64 1.57, F73 1.57, F75 1.72, Si37 2.32", "F75": "Si46 1.72, Si45 1.80", "F76": "Si45 1.59"}, "loewdin_charges_e": {"Si45": 1.0, "Si46": 1.61, "F75": -0.39, "F76": -0.45, "mean of all atoms": 0.05}, "gap_eV": {"r²SCAN+rVV10": 1.39, "HSE06-D3(BJ)": 1.82}, "band_edges_from_the_vacuum_eV": {"r²SCAN+rVV10": {"highest_filled": -6.57, "lowest_empty": -5.18}, "HSE06-D3(BJ)": {"highest_filled": -6.94, "lowest_empty": -5.11}}, "dipole_e_Å": -0.94, "other_bonds_since_the_reactants": "Si45–F75 formed, and Si30–Si45 parted"}]}, "structures": {"about": "Positions in Å of the reacting groups and the atoms that hold them, with the vacuum along +z. The minima and saddles are r²SCAN+rVV10's. The slab is periodic in its plane, so two bonded atoms may be printed a cell apart.", "the surface before the step": "Si30 3.86 2.25 11.51; Si37 5.93 5.48 13.90; Si45 3.99 2.11 13.91; Si46 4.50 4.06 15.13; Si48 5.91 0.95 14.55; Si54 2.01 1.05 14.58; F64 5.40 3.54 16.35; F73 3.28 4.77 15.88; F74 3.23 4.80 13.42", "the surface after the step": "Si30 3.83 2.17 11.76; Si37 5.99 5.58 13.87; Si45 3.93 1.65 15.37; Si46 4.71 4.94 15.70; Si48 6.09 1.00 14.73; Si54 1.78 1.01 14.72; F64 5.61 4.72 16.96; F73 3.52 5.84 16.18; F74 3.22 4.74 13.86; F75 3.92 3.41 15.76; F76 3.93 1.22 16.91"}, "notes_on_the_results": {"doubts": ["By the surface after the step, Si30–Si45 parted too. The equation doesn't show that, and the energies include it.", "In the surface after the step F75 bridges Si45 and Si46, which the equation doesn't show."]}, "run_times": ["search for the lowest product with the learned potential PET-MAD and D3(BJ), 2 runs (74 to 76 atoms): 216 to 275 s each on 16 vCPUs (AMD EPYC).", "r²SCAN+rVV10 relaxation, with the learned potential PET-MAD choosing the steps, 12 runs (72 to 76 atoms): 29 to 71 s each on 16 vCPUs (AMD EPYC, Intel Xeon).", "r²SCAN+rVV10 single point, with a search for lower electronic states, 19 runs (72 to 76 atoms): 42 to 203 s each on 16 vCPUs (AMD EPYC, Intel Xeon).", "r²SCAN+rVV10 relaxation of a molecule in the DFT code, with the learned potential PET-MAD choosing the steps (2 atoms): 16 s on 8 vCPUs (AMD EPYC).", "r²SCAN+rVV10 single point of a molecule in the DFT code, with a search for lower electronic states (2 atoms): 18 s on 8 vCPUs (AMD EPYC).", "relaxations with the learned potential PET-MAD and D3(BJ) (74 atoms): 139 s on 8 vCPUs (AMD EPYC).", "search for the step's paths with the learned potential PET-MAD and D3(BJ), 2 runs (76 atoms): 1,155 to 4,259 s each on 16 vCPUs (AMD EPYC, Intel Xeon).", "starts for a second search with the learned potential PET-MAD and D3(BJ), 2 runs (76 atoms): 165 to 232 s each on 8 vCPUs (AMD EPYC, Intel Xeon).", "searches for saddles and their ends with a learned potential, and not DFT, 2 runs (76 atoms): 145 to 152 s each on one shared H100.", "rev-vdW-DF2 single point of a molecule in the DFT code, with a search for lower electronic states (2 atoms): 8 s on 8 vCPUs (AMD EPYC).", "RPBE single point of a molecule in the DFT code, with a search for lower electronic states (2 atoms): 5 s on 8 vCPUs (AMD EPYC).", "HSE06-D3(BJ) single point of a molecule in the DFT code, with a search for lower electronic states (2 atoms): 14 s on 8 vCPUs (AMD EPYC).", "ωB97M-V single point of a molecule in the DFT code, with a search for lower electronic states (2 atoms): 33 s on 8 vCPUs (AMD EPYC).", "rev-vdW-DF2 single point, with a search for lower electronic states, 4 runs (74 to 76 atoms): 28 to 154 s each on 16 vCPUs (AMD EPYC, Intel Xeon).", "RPBE single point, with a search for lower electronic states, 4 runs (74 to 76 atoms): 25 to 35 s each on 16 vCPUs (AMD EPYC).", "HSE06-D3(BJ) single point, with a search for lower electronic states, 3 runs (74 to 76 atoms): 14 to 18 s each on one H200.", "ωB97M-V single point, with a search for lower electronic states (74 atoms): 37 s on one H100.", "ωB97M-V single point, with a search for lower electronic states (76 atoms): 36 s on one H200.", "r²SCAN+rVV10 force constants by finite differences in the DFT code, 10 runs (74 to 76 atoms): 195 to 1,258 s each on 16 vCPUs (AMD EPYC, Intel Xeon).", "r²SCAN+rVV10 force constants by finite differences in the DFT code (2 atoms): 20 s on 8 vCPUs (AMD EPYC).", "r²SCAN+rVV10 search for saddles and their ends in the DFT code, with the learned potential PET-MAD choosing the steps (76 atoms): 7,256 s on 16 vCPUs (AMD EPYC).", "rev-vdW-DF2 single points on 3 structures in the DFT code, with a search for lower electronic states, 2 runs (76 atoms): 147 to 169 s each on 16 vCPUs (AMD EPYC).", "RPBE single points on 3 structures in the DFT code, with a search for lower electronic states, 2 runs (76 atoms): 108 to 119 s each on 16 vCPUs (AMD EPYC).", "HSE06-D3(BJ) single points on 3 structures in the DFT code, with a search for lower electronic states (76 atoms): 42 s on one H200.", "search for open lines to the bond with the learned potential PET-MAD and D3(BJ) (76 atoms): 288 s on 16 vCPUs (Intel Xeon).", "r²SCAN+rVV10 search for a direct attack in the DFT code, with the learned potential PET-MAD choosing the steps, 3 runs (76 atoms): 480 to 1,456 s each on 16 vCPUs (AMD EPYC, Intel Xeon).", "search for an intact product with the learned potential PET-MAD and D3(BJ) (76 atoms): 169 s on 16 vCPUs (Intel Xeon).", "HSE06-D3(BJ) single point, with a search for lower electronic states (76 atoms): 971 s on 16 vCPUs (Intel Xeon).", "ωB97M-V single point, with a search for lower electronic states (76 atoms): 1,329 s on 16 vCPUs (Intel Xeon).", "HSE06-D3(BJ) single points on 3 structures in the DFT code, with a search for lower electronic states (76 atoms): 71 s on one H100."]}